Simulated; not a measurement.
{"formula": "Au2Pb", "space_group": "Fd-3m", "property": "Bader charges", "method": {"name": "r²SCAN, with Bader's analysis of the density", "program": "our DFT code", "known_error": "In our tests on over 100 crystals, our DFT code's and VASP's mean charges of an element differed by 0.01 e in the median, and by about 0.3 e at most, in perchlorates, where our DFT code's match a calculation with all the electrons."}, "notes": ["A Bader charge is not an oxidation state: in a salt it's usually smaller, and in an alloy it also counts how the atoms share the space.", "Our own script averages the atoms' charges, and gives any maximum of the density on a bond between two like atoms of a non-metal or metalloid to those atoms.", "Electrons between the atoms, as in an electride, count as an atom's unless the density has a maximum there.", "The values leave out spin–orbit coupling.", "The remaining notes are on the crystal's structure and ground state.", "A real form can lie above another if it is made at high pressure or temperature. DFT can also misrank two forms, as r²SCAN puts rutile above anatase, and hcp Co above bcc."], "caution": "The crystal's structure or ground state is in some doubt; see the notes after the results.", "values": {"mean_charges_e": {"Au": -0.29, "Pb": 0.58}, "mean_basin_volumes_Å3": {"Au": 20.7, "Pb": 23.6}}, "structure": {"origin_choice": 2, "cell": {"a": 8.043}, "sites": [["Au", "16c", 0, 0, 0], ["Pb", "8b", 0.375, 0.375, 0.375]], "relaxed_in": "r²SCAN", "starting_structure": "a measured one from the Crystallography Open Database"}, "ground_state": {"method": "r²SCAN", "program": "our DFT code", "energy_above_hull_meV_per_atom": 14, "magnetic_order": "none"}, "notes_on_the_results": {"notes": ["The remaining notes are on the crystal's structure and ground state.", "Another structure of this formula, one from the Materials Project in space group Pbcn, lies 6 meV per atom below the crystal."]}, "run_times": {"this_property": ["Our DFT code, r²SCAN single point with Bader charges (6 atoms, 9×9×9 k-mesh): 9 s on 4 vCPUs (AMD EPYC)."]}}